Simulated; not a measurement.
{"formula": "HfCoAs", "space_group": "Pnma", "property": "electric field gradients and quadrupole couplings", "method": {"name": "r²SCAN", "program": "dft", "known_error": "These runs use's own PAW data, which differ from the ground state's."}, "notes": ["The gradients are for atoms at rest. Vzz is the tensor's principal value of largest size. A coupling is the size of eQVzz/h, for the isotope's tabulated quadrupole moment Q (Stone, IAEA, INDC(NDS)-0833, 2021).", "Spin–orbit coupling is left out, which can move the gradients at and beside Hf. In our tests it moved some heavy elements' by next to nothing, and Bi's in Bi₂Se₃ by over half.", "The remaining notes are on the crystal's structure and ground state.", "A real form can lie above another if it is made at high pressure or temperature. DFT can also misrank two forms, as r²SCAN puts rutile above anatase, and hcp Co above bcc.", "r²SCAN puts the magnetic metals Cr, Fe and Co too low in energy beside many of their compounds, so one that has been made can seem unstable, most of all where that element is among its competing phases."], "caution": "Some of these results are doubtful; see the notes after them.", "structure": {"cell": {"a": 6.431, "b": 3.797, "c": 7.195}, "sites": [["Hf", "4c", 0.0193, 0.25, 0.1875], ["Co", "4c", 0.1377, 0.25, 0.5637], ["As", "4c", 0.2683, 0.25, 0.8849]], "relaxed_in": "r²SCAN", "starting_structure": "a calculated one from the Materials Project"}, "values": {"sites": {"Hf": {"Vzz_1e21_V_per_m2": -10.2, "asymmetry": 0.29, "isotope": "177Hf", "quadrupole_coupling_size_MHz": 832, "highest_NQR_line_MHz": 177}, "Co": {"Vzz_1e21_V_per_m2": 1.75, "asymmetry": 0.17, "isotope": "59Co", "quadrupole_coupling_size_MHz": 17.7, "highest_NQR_line_MHz": 3.79}, "As": {"Vzz_1e21_V_per_m2": 6.38, "asymmetry": 0.05, "Vzz_axis": "towards a neighbouring Co", "isotope": "75As", "quadrupole_coupling_size_MHz": 48.0, "highest_NQR_line_MHz": 24.0}}}, "ground_state": {"method": "r²SCAN", "program": "dft", "energy_above_hull_meV_per_atom": 46, "magnetic_order": "none"}, "notes_on_the_results": {"notes": ["Among the atoms of As, Vzz lies along 2 different directions.", "By Löwdin's projections in the DFT code, As's p orbital along the axis of Vzz holds 1.24 electrons, and the two across it 1.29 each on average. These counts move charge from anions to cations, so they compare only between sites with like neighbours, and to about 0.03 electron. In our tests an imbalance of under 0.2 electron followed the gradient poorly.", "At Hf and Co, a coarser mesh of k-points may change the gradient by up to a quarter, or by 0.04 × 10²¹ V/m² where it is small.", "The remaining notes are on the crystal's structure and ground state.", "The crystal lies 46 meV per atom above another structure of this formula, one from Alexandria in space group F-43m.", "The ground state's bands, in r²SCAN, touch or overlap only slightly, and that functional can close a real gap."]}, "run_times": {"this_property": ["r²SCAN single point with electric field gradients (12 atoms, 1,008 k-points): 43 s on 4 vCPUs (AMD EPYC).", "r²SCAN single point with electric field gradients on a coarser k-mesh as a check (12 atoms, 500 k-points): 31 s on 4 vCPUs (Intel Xeon).", "r²SCAN single point (12 atoms, 224 k-points): 23 s on 4 vCPUs (AMD EPYC).", "Together these used 6.5 vCPU-minutes."]}}